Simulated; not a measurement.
{"formula": "ZnAlAsS", "space_group": "R3m", "property": "Seebeck coefficient against doping and temperature", "of": {"carriers": "holes"}, "method": {"name": "Boltzmann equation at a constant relaxation time, on HSE06's bands with spin–orbit coupling, as our own script fitted them to its levels and r²SCAN's", "program": "The DFT code and BoltzTraP2 26.3.1"}, "notes": ["BoltzTraP2 interpolated the bands from 154 k-points that symmetry leaves distinct, and misses further points near the edges by about 1 meV.", "Each mass is that of one parabolic band with as many holes and the same conductivity or Seebeck coefficient.", "The values without an axis are for grains of all orientations side by side.", "While one sign of carrier conducts, the coefficient depends on how the relaxation time changes with energy, and not on its length. The second set of values has scattering in proportion to the density of states, which in doped crystals missed measurements by more, nearly always falling short, and sometimes had the wrong sign.", "Doping only moves the Fermi level in the static crystal's bands, which is crude at 10²¹ per cm³. Phonon drag and polarons are left out, and whether the crystal can be so doped or so heated isn't calculated.", "The remaining notes are on the crystal's structure and ground state.", "The gap in r²SCAN is typically 20 to 30% too narrow, by our tests."], "caution": "Some of these results are doubtful; see the notes after them.", "structure": {"cell": {"a": 3.932, "c": 19.068}, "sites": [["Zn", "3a", 0, 0, 0], ["Al", "3a", 0, 0, 0.4972], ["As", "3a", 0, 0, 0.8733], ["S", "3a", 0, 0, 0.3762]], "relaxed_in": "r²SCAN", "starting_structure": "a calculated one from the Alexandria database"}, "values": {"net_doping_per_cm3": [1e+18, 1e+19, 1e+20, 1e+21], "seebeck_coefficient_microvolt_per_K": {"300 K": [413, 226, 100, 42], "600 K": [549, 355, 189, 78], "900 K": [632, 436, 253, 108]}, "seebeck_coefficient_with_scattering_by_density_of_states_microvolt_per_K": {"300 K": [334, 149, 30, 24], "600 K": [446, 252, 93, 47], "900 K": [523, 328, 152, 66]}, "seebeck_coefficient_by_axis_microvolt_per_K": {"a": {"300 K": [412, 225, 100, 42], "600 K": [549, 355, 190, 79], "900 K": [634, 437, 254, 108]}, "c": {"300 K": [426, 238, 98, 25], "600 K": [542, 347, 171, 56], "900 K": [611, 414, 228, 98]}}, "conductivity_over_relaxation_time_1e18_per_ohm_m_s": {"300 K": [0.064, 0.6, 4.5, 34], "600 K": [0.048, 0.47, 4.2, 34], "900 K": [0.041, 0.41, 3.9, 33]}, "conductivity_over_relaxation_time_by_axis_1e18_per_ohm_m_s": {"a": {"300 K": [0.091, 0.85, 6.3, 49], "600 K": [0.068, 0.66, 5.9, 49], "900 K": [0.058, 0.58, 5.5, 48]}, "c": {"300 K": [0.011, 0.1, 0.86, 4.2], "600 K": [0.0083, 0.082, 0.72, 4.0], "900 K": [0.0066, 0.066, 0.61, 4.0]}}, "fermi_level_below_the_valence_band_top_eV": {"300 K": [-0.06, 0.01, 0.11, 0.33], "600 K": [-0.19, -0.07, 0.07, 0.33], "900 K": [-0.35, -0.17, 0.02, 0.31]}, "conductivity_mass_in_electron_masses": {"300 K": [0.44, 0.47, 0.62, 0.83], "600 K": [0.59, 0.6, 0.68, 0.83], "900 K": [0.69, 0.69, 0.73, 0.85]}, "seebeck_mass_in_electron_masses": {"300 K": [0.53, 0.56, 0.78, 1.4], "600 K": [0.77, 0.79, 0.94, 1.4], "900 K": [0.98, 0.99, 1.1, 1.3]}, "highest_power_factor_over_relaxation_time_1e10_W_per_m_K2_s": {"300 K": 6.4, "600 K": 21, "900 K": 39}, "doping_at_that_power_factor_per_cm3": {"300 K": 4e+20, "600 K": 6e+20, "900 K": 8e+20}, "seebeck_coefficient_at_that_power_factor_microvolt_per_K": {"300 K": 63, "600 K": 98, "900 K": 123}, "with_a_coefficient_of_at_least_100_microvolt_per_K": {"highest_power_factor_over_relaxation_time_1e10_W_per_m_K2_s": {"300 K": 4.5, "600 K": 21}, "doping_at_that_power_factor_per_cm3": {"300 K": 1e+20, "600 K": 6e+20}, "seebeck_coefficient_at_that_power_factor_microvolt_per_K": {"300 K": 100, "600 K": 100}}, "gap_of_these_bands_eV": 2.17}, "ground_state": {"method": "r²SCAN", "program": "dft", "energy_above_hull_meV_per_atom": 3, "magnetic_order": "none"}, "notes_on_the_results": {"notes": ["The bands are r²SCAN's, corrected by a fit to HSE06's own levels at 58 k-points. Near the edges the fit misses a point that is left out of it by about 1 meV, on average.", "The bands have a gap of 2.17 eV, against a gap of 1.73 eV in r²SCAN with spin–orbit coupling.", "Within 0.3 eV of their top, the valence bands have maxima at Γ (one valley) and at Γ (one valley, 0.18 eV lower).", "The highest power factor is sought among the dopings of 10¹⁷ to 10²¹ per cm³ that give the coefficient the carriers' own sign, and leave the Fermi level within 0.5 eV of the gap. At 300 and 600 K its coefficient is under 100 μV/K in size, so the carriers' own conduction of heat would leave a poor thermoelectric."], "on_the_method": {"known_error": "In our only tests with gaps over 1 eV in r²SCAN, on three oxides and TiCoSb, whose gaps reach 2.2 eV, it fell short of all 14 measured coefficients, typically by a third."}}, "run_times": {"this_property": ["r²SCAN+SOC single point with band energies, 5 runs (4 atoms, 108 k-points): from 9 s (bands at 10 k-points) to 15 s (bands at 70 k-points) on 4 vCPUs (AMD EPYC), summing to 63 s.", "Gaussian-process model of a hybrid's correction to the bands, 3 runs: 1 to 2 s each on 4 vCPUs (AMD EPYC), summing to 5 s.", "HSE06+SOC single point with band energies, 2 runs (4 atoms, 64 k-points, light settings): 44 s (bands at 20 k-points) and 62 s (bands at 28 k-points) on 16 vCPUs (AMD EPYC).", "BoltzTraP2, band interpolation and Boltzmann transport (4 atoms, 10 bands, 154 irreducible k-points): 9 s on 4 vCPUs (AMD EPYC).", "BoltzTraP2, band interpolation and search for valleys (4 atoms, 10 bands, 154 irreducible k-points): 5 s on 4 vCPUs (AMD EPYC).", "Together these used 34 vCPU-minutes."]}}